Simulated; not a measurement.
{"formula": "K3CoCl5", "space_group": "I4/mcm", "property": "orbital make-up of the electronic states", "method": {"name": "r²SCAN+U+rVV10 (U = 2.3 eV on Co), with Löwdin's projections of the states", "program": "our DFT code", "known_error": "In our tests on eleven compounds of Cr to Ni, VASP's U, which acts on other orbitals than our DFT code's, gave the d states 1 to 9 points more of the valence edge, in one made the lowest empty state another band's, and moved the d states' centre up by up to 0.4 eV and the anion's p down by up to 0.6 in the five where those were compared, while another choice of orbitals often changes a share by 10 to 60% of itself."}, "notes": ["Our DFT code projects the states on free atoms' orbitals, made orthogonal by Löwdin's method, and our own script averages over energy, so counts and shares are approximate.", "A shell's centre is the mean energy of the middle 80% of its filled states, over all its element's atoms, and its marks are the means around their 10% and 90% points. Its count includes its share of the bonds, so a formally empty shell has one too.", "Energies are from the valence-band top, and states are counted down to −12 eV, or −17 for K 3p and Cl 3p. A shell may have gaps between its marks, so its centre is a mean and needn't be a level. Weight in a distant band can pull a mark far out, and the centre too.", "The U lowers the filled states of the shell that it acts on and raises the empty ones, so these figures depend on its size.", "The shares of the highest filled and the lowest empty state are means over any states that are degenerate with them. Those within 0.3 eV can differ, since a flatter band nearby can outweigh that state.", "The rest of the states lies in shells that aren't named, such as most elements' outer s, or in no orbital, as between the atoms. Most metals' empty p shells aren't projected on, so their neighbours' counts and shares take in part of that weight.", "The remaining notes are on the crystal's structure and ground state.", "In our tests on five chlorides and bromides, the gap in r²SCAN with a U was up to 1.5 eV too narrow.", "r²SCAN+U+rVV10 can choose the wrong magnetic order, or give one to a crystal that really has none."], "caution": "The crystal's structure or ground state is in some doubt; see the notes after the results.", "values": {"filled_shells": {"K 3p": {"electrons_per_atom": 6.0, "centre_eV": -11.72, "lower_mark_eV": -11.9, "upper_mark_eV": -11.5}, "Co 3d": {"electrons_per_atom": 7.2, "centre_eV": -2.97, "lower_mark_eV": -4.7, "upper_mark_eV": -0.5}, "Cl 3p": {"electrons_per_atom": 5.7, "centre_eV": -1.59, "lower_mark_eV": -3.3, "upper_mark_eV": -0.2}}, "shares_within_0.3_eV_of_the_valence_band_top_percent": {"Cl 3p": 91, "Co 3d": 7, "the rest": 2}, "shares_within_0.3_eV_of_the_conduction_band_bottom_percent": {"Co 3d": 84, "Cl 3p": 10, "the rest": 6}, "shares_of_the_highest_filled_state_percent": {"Cl 3p": 85, "Co 3d": 14, "the rest": 1}, "shares_of_the_lowest_empty_state_percent": {"Co 3d": 85, "Cl 3p": 8, "the rest": 6}}, "structure": {"cell": {"a": 8.282, "c": 13.976}, "sites": [["K", "4a", 0, 0, 0.25], ["K", "8h", 0.158, 0.658, 0], ["Co", "4b", 0, 0.5, 0.25], ["Cl", "4c", 0, 0, 0], ["Cl", "16l", 0.151, 0.651, 0.3506]], "relaxed_in": "r²SCAN+U+rVV10 (U = 2.3 eV on Co)", "starting_structure": "a calculated one from the Alexandria database"}, "ground_state": {"method": "r²SCAN+U+rVV10", "program": "our DFT code", "energy_above_hull_meV_per_atom": 4, "magnetic_order": "antiferromagnetic", "kind_of_order_is_decided_in_this_method": false}, "notes_on_the_results": {"notes": ["The highest energy at which K 3p holds most of the states is −11.25 eV, and the next band begins 6.50 eV above that.", "The remaining notes are on the crystal's structure and ground state.", "The magnetic order is undecided, since the lowest states are too close to rank with confidence.", "The gap depends on the order: in r²SCAN+U+rVV10 and on the same k-points, another state, with a net moment of 3.0 μB per formula unit, has a gap that is 0.14 eV narrower.", "The electrons with a U may settle in several states, and this is the lowest that a search found in this cell."]}, "run_times": {"this_property": ["Our DFT code, r²SCAN+U+rVV10 single point with density of states (18 atoms, 4×4×4 k-mesh, 8×8×8 k-mesh for the density of states, spin-polarised): 3.6 min on 16 vCPUs (Intel Xeon)."]}}